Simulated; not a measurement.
{"formula": "MnSc2HfS6", "space_group": "R3", "property": "band gap", "method": {"name": "HSE06, without phonons or spin–orbit coupling, but for the values that name the coupling", "program": "dft", "known_error": "In our tests on eight chalcogenides of divalent manganese, HSE06 missed the measured gap by 0.3 eV on average, and was about 1 eV too narrow in the one oxide."}, "notes": ["Whether the gap is direct is judged in the zone of the magnetic cell, which is twice as large as the crystal's primitive cell and folds its bands.", "That is with the moments along c, and is only an estimate, since a magnet's band edges may be other states in the two methods.", "The remaining notes are on the crystal's structure and ground state.", "r²SCAN can choose the wrong magnetic order, or give one to a crystal that really has none."], "structure": {"cell": {"a": 6.414, "c": 17.565}, "sites": [["Mn", "3a", 0, 0, 0], ["Sc", "3a", 0, 0, 0.1947], ["Sc", "3a", 0, 0, 0.6974], ["Hf", "3a", 0, 0, 0.5062], ["S", "9b", -0.0024, 0.3073, 0.6007], ["S", "9b", 0.0095, 0.6916, 0.1005]], "relaxed_in": "r²SCAN", "starting_structure": "a calculated one from the Alexandria database"}, "values": {"band_gap_eV": 2.45, "gap_type": "indirect", "least_direct_gap_eV": 2.57, "band_gap_with_spin_orbit_eV": 2.42}, "ground_state": {"method": "r²SCAN", "program": "dft", "energy_above_hull_meV_per_atom": 57, "band_gap_eV": 1.64, "band_gap_with_spin_orbit_eV": 1.61, "magnetic_order": "antiferromagnetic"}, "notes_on_the_results": {"notes": ["The gap with spin–orbit coupling is HSE06's, less the 0.03 eV that the coupling takes from the gap in r²SCAN on this structure."]}, "run_times": {"this_property": ["HSE06 single point with band energies (20 atoms, 25 k-points, bands at 6 k-points, spin-polarised): 1.7 min on 16 vCPUs (AMD EPYC)."]}}